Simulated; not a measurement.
{"formula": "Rb2PtI6", "space_group": "Fm-3m", "property": "surface energy and band edges", "of": {"face": "(1 1 1)", "termination": "RbI3, with Pt at 1.57 Å beneath it as cut"}, "method": {"name": "r²SCAN+rVV10 on a slab, with HSE06 for the band edges that are marked so", "program": "dft", "known_error": "In our tests on ten faces, ionisation energies were on average 0.4 eV off in HSE06 and 0.8 in r²SCAN, and up to 1.1 and 1.7 too low (MgO), and seven faces' affinities 0.3 and 0.4 eV off on average, and up to 0.9 and 1.2; the surface energy is untested."}, "notes": ["The cut breaks 11.1 Rb–I (3.95 Å) bonds per nm², for the two new faces together.", "The slab is bare and stoichiometric. A learned potential (PET-OMat) chose its cut and starting positions, from which r²SCAN+rVV10 relaxed it, with its middle held. A reconstruction may have been missed.", "The values leave out spin–orbit coupling."], "caution": "The crystal's structure or ground state is in some doubt; see the notes after the results.", "values": {"surface_energy_J_per_m2": 0.15, "ionisation_energy_eV": 5.59, "electron_affinity_eV": 5.15, "ionisation_energy_hse06_eV": 5.95, "electron_affinity_hse06_eV": 4.93, "gap_at_face_eV": 0.45, "tensile_surface_stress_averaged_over_directions_N_per_m": 0.1, "outer_atoms_move_out_from_slab_middle_A": {"I": 0.01, "Rb": -0.28}}, "structure": {"cell": {"a": 11.178}, "sites": [["Rb", "8c", 0.25, 0.25, 0.25], ["Pt", "4a", 0, 0, 0], ["I", "24e", 0.2403, 0, 0]], "relaxed_in": "r²SCAN+rVV10", "starting_structure": "a measured one from the Crystallography Open Database", "slab": {"atoms": 27, "thickness_A": 19.4, "surface_cell": {"a": 7.9, "b": 7.9, "gamma": 120.0}}}, "ground_state": {"method": "r²SCAN+rVV10", "program": "dft", "energy_above_hull_meV_per_atom": 0, "magnetic_order": "none"}, "notes_on_the_results": {"notes": ["The remaining notes are on the crystal's structure and ground state.", "An estimate puts this formula's other structure higher. It rests on a stored DFT result in the DFT code's r²SCAN, shifted by a fit to the scale of the DFT code's r²SCAN+rVV10. Only the shift depends on a structure that a learned potential relaxed.", "In r²SCAN+rVV10, a gap as narrow as this crystal's is often half the real one, or less."]}, "run_times": {"this_property": ["The learned potential PET-OMat, first guess at the structure, which DFT may not use (9 atoms): 13 s on 4 vCPUs (AMD EPYC).", "The learned potential PET-OMat, screening and relaxations of candidate slabs, 3 runs (at most 128 atoms): from 61 s (1 face) to 5.3 min (7 faces) on 16 vCPUs, summing to 7.8 min.", "r²SCAN+rVV10 relaxation in a fixed cell, 5 runs (cell with vacuum): from 13 s (18 atoms, 9 k-points, 4 steps) to 66 s (36 atoms, 9 k-points, 6 steps) on 16 vCPUs (Intel Xeon), summing to 2.8 min.", "r²SCAN+rVV10 single point, 6 runs: from 10 s (9 atoms, 108 k-points) to 77 s (27 atoms, 6 k-points, cell with vacuum) on 4 vCPUs, summing to 3.3 min.", "r²SCAN+rVV10 single point, 4 runs (cell with vacuum): from 25 s (27 atoms, 16 k-points) to 52 s (45 atoms, 12 k-points) on 16 vCPUs, summing to 2.3 min.", "r²SCAN+rVV10 single point with band energies, 2 runs (cell with vacuum): 23 s (27 atoms, 16 k-points, bands at 7 k-points) and 89 s (45 atoms, 12 k-points, bands at 14 k-points) on 16 vCPUs (Intel Xeon).", "r²SCAN+rVV10 single point with band energies (9 atoms, 4×4×4 k-mesh, bands at 1 k-point): 14 s on 4 vCPUs (Intel Xeon).", "HSE06 single point (9 atoms, 4×4×4 k-mesh): 21 s on 16 vCPUs (AMD EPYC).", "HSE06 single point, 2 runs (cell with vacuum): 66 s (18 atoms, 9 k-points) and 3.2 min (27 atoms, 6 k-points) on 16 vCPUs (Intel Xeon).", "Together these used 5.4 vCPU-hours.", "These runs were for 3 cuts of its faces together."]}}